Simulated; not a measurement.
{"formula": "CaTi2IrO8", "space_group": "Cmmm", "property": "band gap and magnetic moments under pressure", "method": {"name": "r²SCAN, from cells of slightly less and more volume with the shape and atoms relaxed, at 0 K", "program": "dft", "known_error": "In our tests of r²SCAN on nine mostly stiff crystals without moments, the gap's dE/d ln V was on average 1.0 eV from the measured one and its dE/dP 7 meV per GPa, though a soft crystal's error per GPa can be many times that, and those tests say nothing of a magnet's slopes."}, "notes": ["The remaining notes are on the crystal's structure and ground state.", "The ground state's two gaps alone don't show whether spin–orbit coupling has inverted the bands.", "The magnetic orders were compared without spin–orbit coupling, which is strong on Ir, and can change which is lowest.", "r²SCAN can choose the wrong magnetic order, or give one to a crystal that really has none."], "caution": "Some of these results are doubtful; see the notes after them.", "structure": {"cell": {"a": 6.522, "b": 6.732, "c": 6.237}, "sites": [["Ca", "2a", 0, 0, 0], ["Ti", "4l", 0, 0.5, 0.2387], ["Ir", "2d", 0, 0, 0.5], ["O", "4i", 0, 0.3254, 0], ["O", "4j", 0, 0.2896, 0.5], ["O", "8o", 0.2107, 0, 0.2874]], "relaxed_in": "r²SCAN", "starting_structure": "a calculated one from the Alexandria database"}, "values": {"gap_slope_with_pressure_meV_per_GPa": -0.9, "gap_slope_with_log_volume_eV": 0.18, "least_direct_gap_slope_with_log_volume_eV": 0.24, "log_moment_slope_with_log_volume": 0.13, "hydrostatic_bulk_modulus_GPa": 192}, "ground_state": {"method": "r²SCAN", "program": "dft", "energy_above_hull_meV_per_atom": 105, "band_gap_eV": 0.17, "band_gap_with_spin_orbit_eV": 0.11, "magnetic_order": "antiferromagnetic"}, "notes_on_the_results": {"notes": ["With 1% less and more volume (steps of 0.01 in ln V), and the shape and atoms relaxed, in the same magnetic order, the pressure changes by +1.97 and −1.87 GPa, which is a bulk modulus of 192 GPa. Each 1% of volume changes a by 0.23%, b by 0.45% and c by 0.33%.", "The r²SCAN gap changes by −2 meV when squeezed and by +2 meV when stretched, so dE/d ln V is 0.18 eV and dE/dP is −0.9 meV per GPa.", "The least direct gap changes by −2 meV when squeezed and by +3 meV when stretched, so its dE/d ln V is 0.24 eV and its dE/dP is −1.2 meV per GPa.", "The integral of the spin density's size, which is 0.19 μB per atom, changes by −0.14% when squeezed and by +0.13% when stretched, so d ln m/d ln V is 0.13.", "A slope of under 1 eV in the volume is within the method's error, so even its sign is unsure.", "Spin–orbit coupling may invert the bands, and these values, which leave it out, could then be far off.", "The remaining notes are on the crystal's structure and ground state.", "Without a U, the gap in r²SCAN of a compound with moments on an open d shell can be several times too narrow."]}, "run_times": {"this_property": ["r²SCAN relaxation in a fixed cell, 6 runs (24 atoms, 128 k-points, spin-polarised): from 19 s (2 steps) to 39 s (5 steps) on 16 vCPUs (AMD EPYC), summing to 2.9 min.", "r²SCAN single point with band energies, 3 runs (24 atoms, 128 k-points, bands at 95 k-points, spin-polarised): 29 to 40 s each on 16 vCPUs (AMD EPYC), summing to 1.7 min.", "Together these used 73 vCPU-minutes."]}}